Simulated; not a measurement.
{"formula": "USeBr", "space_group": "P-1", "property": "magnetic ground state among collinear orders", "method": {"name": "r²SCAN+rVV10", "program": "dft", "known_error": "On compounds of Ce, Yb and the actinides in our tests, it told rightly whether a magnet has a net moment or is an antiferromagnet in 29 of 41, and gave moments to 30 of 43 that have no magnetic order. Its competing phases and elements may have used any of our builds. Put on one zero, their energies agreed within 0.13 meV per atom in nine of ten, but about one magnetic run in fifty ended in another state."}, "notes": ["The moments are spins alone, and a site's is that within a sphere whose radius is about 0.4 of its atom's shortest bond.", "A label such as U1 counts that element's sites, in the structure's order.", "The values with spin–orbit coupling rest on a further run, with no atom moved and the spins started along c. All the others leave it out. A small change in an actinide's spin doesn't show that the coupling matters little.", "A partly filled 5f shell has several states in r²SCAN, and a calculation can end in one that is up to 0.1 eV per atom above the lowest, with another gap and another ranking of the magnetic orders. An order of the 5f electrons can distort a crystal far more here than it really does: in our tests it strained a cubic one by 3.5%.", "The moments on uranium are the spins alone, without the orbital moment, which opposes the spin and is usually as large or larger. The real moments on uranium, and their order, may be quite different, or they may vanish.", "r²SCAN puts the filled 5f levels of uranium too high and the empty ones too low, so the real gap may be much wider than r²SCAN's.", "With spin–orbit coupling a gap in r²SCAN+rVV10 is usually too narrow, so it needn't be nearer the real one than the gap without."], "caution": "Some of these results are doubtful; see the notes after them.", "values": {"magnetic_order": "ferromagnetic", "kind_of_order_is_decided_in_this_method": false, "net_moment_μB_per_formula_unit": 3.0, "magnetisation_T": 0.38, "site_moments_μB": {"U1": 2.73, "U2": 2.75, "Se2": -0.04, "Se1": -0.04}, "with_spin_orbit": {"sizes_of_spin_moments_μB": {"U": 2.61}, "net_spin_moment_μB_per_formula_unit": 2.89}, "without_it_on_the_same_k_points": {"sizes_of_spin_moments_μB": {"U": 2.74}, "net_spin_moment_μB_per_formula_unit": 3.0}, "list_of_orders": [{"order": "parallel spins", "energy_meV_per_magnetic_atom": 0}, {"order": "spins opposed in none of the U–U pairs at 4.48 Å, none at 4.53 Å, all at 4.97 Å and none at 5.68 Å", "energy_meV_per_magnetic_atom": 1.6}, {"order": "spins opposed in none of the U–U pairs at 4.48 Å, half at 4.53 Å, none at 4.97 Å and all at 5.68 Å", "energy_meV_per_magnetic_atom": 4.2}, {"order": "spins opposed in half of the U–U pairs at 4.48 Å, half at 4.53 Å, 1/4 at 4.97 Å and all at 5.68 Å", "energy_meV_per_magnetic_atom": 5.0}]}, "structure": {"cell": {"a": 5.684, "b": 7.512, "c": 8.968, "alpha": 90.06, "beta": 90.03, "gamma": 108.15}, "sites": [["U", "2i", 0.1705, 0.3075, 0.1247], ["U", "2i", 0.1729, 0.3099, 0.6264], ["Se", "2i", 0.2766, 0.573, 0.3748], ["Se", "2i", 0.2785, 0.5755, 0.8767], ["Br", "2i", 0.2616, 0.0621, 0.3759], ["Br", "2i", 0.2636, 0.0609, 0.8747]], "relaxed_in": "r²SCAN+rVV10", "starting_structure": "a calculated one from the Alexandria database"}, "ground_state": {"method": "r²SCAN+rVV10", "program": "dft", "energy_above_hull_meV_per_atom": 50}, "notes_on_the_results": {"notes": ["By their coarse meshes of k-points, the list's energies can be several meV off.", "The crystal's structure is within 0.1 Å of space group P2_1/m.", "The crystal's relaxation began in space group Pmmn with 6 atoms in the primitive cell, and didn't keep that symmetry.", "The magnetic order is undecided, since the lowest states are too close to rank with confidence. The values are for one of them. The pairs that Se bridges at over 140° are U–Se–U at 5.68 Å (147°).", "This is the lowest state found from 31 collinear starts. The list's distances and energies, per U, are from rougher runs with fewer k-points, on one structure close to the final one. In the rougher runs, an opposed order at +1.6 meV per U has a gap in r²SCAN+rVV10 that is 0.17 eV wider than parallel spins'. The list leaves out further states, from +6.2 up.", "The states in the list of orders may have different fillings of the f orbitals, and much of their differences in energy may not be a coupling of the spins.", "Parallel spins gain 228 meV per U by a distortion that changes the crystal's symmetry, to which an opposed order led. Much of that gain may come from another filling of the f orbitals, and not from the atoms' moves."]}}